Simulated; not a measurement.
{"material": "amorphous SiO₂/largely crystalline HfO₂ with an oxide layer of 75% Nd and 25% Sr", "family": "dipole layers between amorphous silica and largely crystalline hafnia", "design": {"dopant": "Nd", "codopant": "Sr", "share": 25}, "added_cations_1e14_per_cm2": {"Nd": 5.44, "Sr": 1.81}, "method": "Learned potentials made this structure. NEP89 quenched the two films, and PET-MAD relaxed them, and then, with every mass set to 25 u, melted the middle of the stack at 5000 K, held it at 3200 K for 4.5 ps, cooled it to 1400 K in 9 ps and then to 100 K, and relaxed it. r²SCAN in our DFT code at 500 eV (PAW, Γ point, dipole correction) then relaxed it for up to 12 steps, towards 0.12 eV/Å. Atoms tagged 0 stayed where the potentials put them, and those tagged 2 moved as one body. The undoped stacks' and crystalline oxides' values were calculated beforehand in our DFT code, with the same PAW files. A threshold shift is the vacuum step of a blank, which is the same stack with a layer of HfO₂, less this stack's. The learned potential is poor for open 4f shells, so it melted La in place of Nd, and only the DFT relaxation tells the two apart. There Nd is trivalent, with its 4f electrons held in the core, so their levels are left out of the gap.", "check_against_measurements": "This method missed its check: for six elements, differences between mean shifts were 0.32 V off, where 0.25 was allowed and predicting no change gives 0.44. That supports a large change's direction, and not its size. The other quantities are unchecked. No measured shift was compared for Nd. Measured with Sr alone, in other stacks: the most negative of five caps of unknown dose (Kirsch et al., Applied Physics Letters, 2008), whose shifts were 0.25 to 0.6 V in size (Sivasubramani et al., VLSI Symposium 2007).", "limits": "There is no silicon channel, gate metal or fixed charge, and the layer was put at the interface by hand. The potentials have no explicit long-range electrostatics. PET-MAD's energies favour large dipoles more than r²SCAN's do, so it probably exaggerates differences between layers. The slab's free faces can set its gap. The melt's height is fixed by an assumed volume for each oxide, which the added thickness mostly repeats.", "note": "This is one small glass. Its step scatters from glass to glass by 0.6 to 1.2 V, depending on the layer, so only the mean of many is a prediction. A state's shares are as our DFT code divides it among the atoms, and another division would give other shares.", "caution": "Some of these results are doubtful; see the notes after them.", "zero_of_the_shifts": "The blank only adds HfO₂ to HfO₂, which should shift nothing, yet its vacuum step lies 0.26 ± 0.05 V from that of the stack with no layer, for an unknown cause. So the zero of these shifts is unsure by about that much, and those from the blank were mostly more negative than the measured ones.", "threshold_shift_of_all_cells_V": {"mean": -0.916, "standard_error": 0.079, "cells": 127, "mean_from_the_stack_with_no_layer": -0.652}, "r2SCAN": {"vacuum_step_hafnia_less_silica_eV": -2.402, "slab_gap_eV": 3.653, "highest_filled_state_shares": {"O": 0.94, "Si": 0.0, "Hf": 0.04, "Nd": 0.01, "Sr": 0.01}, "lowest_empty_state_shares": {"O": 0.4, "Si": 0.0, "Hf": 0.6, "Nd": 0.0, "Sr": 0.0}, "threshold_shift_V": 0.757, "largest_force_left_eV_per_angstrom": 0.078, "dopants": {"Nd": {"effective_coordination_number": 5.75, "oxygen_bond_angstrom": 2.431, "share_of_its_oxygens_on_Si": 0.59, "share_of_its_oxygens_on_Hf": 0.56}, "Sr": {"effective_coordination_number": 4.89, "oxygen_bond_angstrom": 2.51, "share_of_its_oxygens_on_Si": 0.3, "share_of_its_oxygens_on_Hf": 0.8}}, "Si_O_Si_bridges": 40, "oxygens_on_one_Si": 16, "O_O_bonds": 0}, "structure_from_the_learned_potentials": {"cell_angstrom": [10.5, 10.5, 29.0], "elements": "O Si Si O O Si Si O O Si O O Si O O O O O Si O O O O O O O O O Si O O Si O O O Si Si O O O Si O O O Si O O Si O O Si Si Si O Si O O O O Si O O Si Si Si O Si Si O O O O O O Hf O Hf Hf O O O O Hf Hf O Hf O O O O O O Hf Hf O O Hf Hf O O Hf O O Hf Hf O O O O Hf Hf O O Hf O O Hf O O O O O Hf O O Hf O Hf O Hf O O O O Hf O O O Hf O O O O Hf O O O Nd Nd O Nd O O Nd O O Nd Sr Sr O Nd O O", "tags": "0111010000010110100011110101010100000000111101111010001110010101110110011122112221212211122212112211221222211112112111221212121112222212112211211111111111111111111", "positions_angstrom": [[0.079, 10.281, 7.663], [5.022, 1.998, 11.001], [0.503, 4.882, 10.818], [1.29, 3.788, 9.856], [1.404, 2.57, 7.46], [6.775, 3.502, 9.066], [5.028, 10.358, 7.028], [2.867, 2.865, 5.349], [10.083, 4.404, 7.683], [9.795, 4.608, 6.072], [2.537, 8.238, 8.432], [7.879, 2.643, 9.818], [1.362, 2.436, 5.838], [4.937, 10.252, 13.064], [6.376, 1.178, 11.444], [9.0, 10.304, 5.504], [5.836, 6.367, 11.15], [5.268, 10.115, 8.607], [1.043, 3.939, 8.259], [8.203, 4.44, 5.72], [8.208, 9.56, 9.431], [9.638, 3.995, 10.893], [8.351, 6.909, 10.759], [0.687, 8.856, 10.218], [4.459, 1.349, 6.724], [10.14, 4.358, 14.619], [0.972, 0.906, 5.448], [6.521, 7.666, 8.931], [0.024, 10.211, 6.026], [3.969, 5.258, 12.492], [4.045, 9.175, 6.495], [1.186, 0.119, 14.459], [6.815, 3.069, 7.504], [0.403, 8.743, 5.505], [2.076, 5.134, 7.864], [9.358, 0.05, 8.716], [3.682, 5.298, 8.086], [0.218, 3.483, 5.311], [10.279, 6.094, 5.622], [7.656, 1.917, 5.385], [6.998, 6.491, 10.017], [9.834, 6.897, 13.92], [7.59, 9.742, 13.02], [3.766, 1.063, 10.721], [0.621, 7.326, 6.245], [3.859, 5.504, 9.706], [6.175, 4.525, 14.008], [6.526, 9.222, 9.368], [6.06, 9.22, 10.914], [2.228, 7.192, 6.034], [0.371, 5.632, 13.881], [4.264, 2.882, 6.195], [7.805, 0.562, 6.249], [8.265, 0.832, 7.794], [9.168, 2.382, 10.734], [5.4, 3.047, 9.833], [7.007, 5.096, 9.17], [6.435, 10.212, 6.245], [4.238, 3.925, 7.453], [4.223, 6.223, 11.156], [4.31, 6.599, 7.333], [0.773, 6.307, 10.051], [3.308, 7.849, 7.043], [4.722, 4.146, 13.396], [1.086, 7.685, 9.166], [9.893, 1.113, 9.882], [7.058, 3.302, 5.933], [6.309, 10.221, 12.173], [3.417, 7.59, 11.406], [5.545, 3.432, 5.316], [0.199, 7.421, 7.829], [9.008, 1.929, 12.254], [10.205, 8.724, 17.782], [7.427, 5.858, 17.805], [4.216, 3.634, 22.163], [0.334, 3.637, 23.638], [4.09, 0.077, 17.703], [5.771, 7.768, 17.804], [5.631, 5.389, 21.68], [3.101, 5.384, 21.875], [2.776, 0.132, 23.686], [8.057, 3.257, 16.644], [6.879, 1.883, 23.264], [0.215, 5.268, 19.495], [8.353, 5.384, 21.876], [6.88, 8.882, 23.264], [0.868, 5.227, 12.364], [5.999, 9.918, 18.097], [0.269, 1.222, 15.314], [8.025, 7.132, 23.687], [5.584, 3.637, 23.635], [5.628, 1.887, 21.678], [3.318, 5.266, 19.203], [1.63, 8.881, 23.265], [2.488, 0.866, 13.832], [9.349, 3.859, 19.953], [1.63, 5.383, 23.266], [4.217, 7.134, 22.165], [0.073, 5.24, 17.53], [1.511, 9.654, 15.785], [1.63, 1.883, 23.264], [0.334, 0.136, 23.637], [1.75, 3.882, 19.541], [9.467, 3.634, 22.164], [9.466, 7.135, 22.164], [0.334, 7.138, 23.64], [0.379, 1.888, 21.68], [3.332, 4.844, 17.34], [9.533, 10.054, 19.992], [8.004, 9.679, 18.696], [7.072, 5.8, 19.733], [3.102, 8.883, 21.876], [9.653, 6.977, 20.018], [8.624, 2.538, 18.376], [8.025, 0.132, 23.686], [3.895, 3.476, 14.69], [0.378, 0.235, 17.212], [4.243, 3.621, 20.069], [2.775, 7.13, 23.688], [3.102, 1.885, 21.874], [7.452, 1.178, 19.327], [8.352, 8.884, 21.875], [4.434, 1.345, 14.292], [2.776, 3.633, 23.689], [1.825, 6.737, 19.496], [9.466, 0.134, 22.162], [2.45, 1.552, 17.517], [5.648, 2.141, 19.502], [6.342, 1.822, 14.656], [4.215, 0.134, 22.163], [5.584, 0.138, 23.636], [0.381, 5.388, 21.681], [8.352, 1.885, 21.874], [5.583, 7.137, 23.639], [0.561, 8.588, 19.596], [0.38, 8.887, 21.68], [4.478, 0.014, 15.752], [3.862, 8.564, 17.749], [6.881, 5.383, 23.265], [5.631, 8.887, 21.681], [7.163, 7.857, 19.477], [5.134, 2.063, 17.625], [8.026, 3.633, 23.688], [1.994, 1.812, 19.455], [5.329, 6.679, 16.219], [0.146, 2.014, 18.362], [4.718, 2.77, 12.455], [1.539, 3.774, 16.149], [5.781, 4.285, 16.528], [1.548, 10.256, 19.04], [9.399, 8.473, 12.001], [0.658, 9.732, 13.204], [5.101, 6.292, 19.264], [2.703, 9.757, 11.507], [7.641, 8.422, 16.926], [6.836, 3.772, 19.221], [8.201, 3.06, 14.035], [3.155, 7.629, 15.595], [7.107, 10.256, 15.471], [3.936, 0.796, 19.765], [9.176, 6.779, 16.459], [1.637, 5.86, 14.887], [8.842, 0.49, 17.263]]}, "structure_after_r2SCAN": {"cell_angstrom": [10.5, 10.5, 29.0], "elements": "O Si Si O O Si Si O O Si O O Si O O O O O Si O O O O O O O O O Si O O Si O O O Si Si O O O Si O O O Si O O Si O O Si Si Si O Si O O O O Si O O Si Si Si O Si Si O O O O O O Hf O Hf Hf O O O O Hf Hf O Hf O O O O O O Hf Hf O O Hf Hf O O Hf O O Hf Hf O O O O Hf Hf O O Hf O O Hf O O O O O Hf O O Hf O Hf O Hf O O O O Hf O O O Hf O O O O Hf O O O Nd Nd O Nd O O Nd O O Nd Sr Sr O Nd O O", "tags": "0111010000010110100011110101010100000000111101111010001110010101110110011122112221212211122212112211221222211112112111221212121112222212112211211111111111111111111", "positions_angstrom": [[0.079, 10.281, 7.663], [4.895, 1.908, 10.804], [0.48, 4.857, 10.74], [1.298, 3.756, 9.841], [1.404, 2.57, 7.46], [6.74, 3.49, 9.053], [5.028, 10.358, 7.028], [2.867, 2.865, 5.349], [10.083, 4.404, 7.683], [9.795, 4.608, 6.072], [2.537, 8.238, 8.432], [7.83, 2.633, 9.828], [1.362, 2.436, 5.838], [4.77, 10.174, 12.794], [6.258, 1.09, 11.244], [9.0, 10.304, 5.504], [5.805, 6.401, 11.085], [5.268, 10.115, 8.607], [1.043, 3.939, 8.259], [8.203, 4.44, 5.72], [8.218, 9.554, 9.442], [9.619, 3.97, 10.84], [8.346, 6.844, 10.681], [0.632, 8.851, 10.157], [4.459, 1.349, 6.724], [9.834, 4.401, 14.343], [0.972, 0.906, 5.448], [6.572, 7.642, 8.815], [0.024, 10.211, 6.026], [3.948, 5.239, 12.439], [4.045, 9.175, 6.495], [1.088, 0.057, 14.148], [6.815, 3.069, 7.504], [0.403, 8.743, 5.505], [2.076, 5.134, 7.864], [9.358, 0.05, 8.716], [3.682, 5.298, 8.086], [0.218, 3.483, 5.311], [10.279, 6.094, 5.622], [7.656, 1.917, 5.385], [6.979, 6.482, 9.952], [9.802, 6.924, 13.663], [7.484, 9.703, 12.863], [3.641, 1.01, 10.45], [0.621, 7.326, 6.245], [3.818, 5.536, 9.701], [6.13, 4.277, 13.771], [6.532, 9.184, 9.29], [6.037, 9.083, 10.811], [2.228, 7.192, 6.034], [0.243, 5.588, 13.669], [4.264, 2.882, 6.195], [7.805, 0.562, 6.249], [8.265, 0.832, 7.794], [9.157, 2.365, 10.678], [5.336, 3.032, 9.74], [6.951, 5.079, 9.136], [6.435, 10.212, 6.245], [4.238, 3.925, 7.453], [4.195, 6.254, 11.135], [4.31, 6.599, 7.333], [0.765, 6.296, 10.022], [3.308, 7.849, 7.043], [4.64, 3.994, 13.197], [1.081, 7.669, 9.146], [9.915, 1.145, 9.816], [7.058, 3.302, 5.933], [6.196, 10.155, 12.002], [3.367, 7.592, 11.488], [5.545, 3.432, 5.316], [0.199, 7.421, 7.829], [9.026, 1.82, 12.164], [10.15, 8.277, 17.245], [7.306, 5.434, 17.28], [4.046, 3.196, 21.635], [0.164, 3.199, 23.11], [3.785, -0.429, 17.261], [5.558, 7.312, 17.311], [5.461, 4.951, 21.153], [2.932, 4.946, 21.347], [2.606, -0.305, 23.158], [7.946, 2.814, 16.246], [6.709, 1.445, 22.736], [0.044, 4.849, 18.989], [8.183, 4.946, 21.348], [6.71, 8.444, 22.736], [0.913, 5.14, 12.265], [5.735, 9.471, 17.678], [0.156, 1.104, 15.037], [7.855, 6.694, 23.16], [5.415, 3.199, 23.108], [5.458, 1.449, 21.15], [3.152, 4.84, 18.751], [1.461, 8.443, 22.737], [2.34, 0.879, 13.514], [9.093, 3.504, 19.449], [1.46, 4.945, 22.738], [4.047, 6.696, 21.637], [-0.075, 4.802, 17.058], [1.458, 9.512, 15.386], [1.46, 1.445, 22.736], [0.164, -0.301, 23.109], [1.551, 3.482, 19.129], [9.297, 3.196, 21.636], [9.296, 6.697, 21.636], [0.164, 6.7, 23.112], [0.21, 1.45, 21.152], [3.18, 4.325, 16.946], [9.38, 9.595, 19.463], [7.757, 9.223, 18.282], [6.981, 5.335, 19.193], [2.933, 8.445, 21.348], [9.471, 6.552, 19.497], [8.453, 2.075, 17.958], [7.856, -0.306, 23.158], [3.794, 3.33, 14.479], [0.224, -0.113, 16.842], [4.012, 3.12, 19.554], [2.605, 6.693, 23.16], [2.932, 1.448, 21.347], [7.243, 0.71, 18.889], [8.182, 8.446, 21.348], [4.289, 1.182, 14.118], [2.606, 3.195, 23.161], [1.654, 6.315, 19.021], [9.296, -0.303, 21.635], [2.267, 1.212, 17.12], [5.437, 1.659, 18.958], [6.168, 1.644, 14.422], [4.045, -0.304, 21.635], [5.414, -0.3, 23.108], [0.211, 4.95, 21.153], [8.182, 1.447, 21.346], [5.414, 6.699, 23.111], [0.445, 8.136, 19.063], [0.21, 8.449, 21.152], [4.286, -0.386, 15.34], [3.634, 8.077, 17.211], [6.711, 4.945, 22.737], [5.461, 8.449, 21.153], [6.972, 7.384, 19.022], [4.926, 1.612, 17.093], [7.856, 3.195, 23.16], [1.851, 1.447, 19.041], [5.133, 6.256, 15.741], [-0.039, 1.567, 18.079], [4.543, 2.652, 12.25], [1.397, 3.517, 15.702], [5.612, 3.879, 16.197], [1.445, 9.821, 18.569], [9.3, 8.502, 11.824], [0.595, 9.69, 12.876], [4.961, 5.788, 18.718], [2.573, 9.771, 11.338], [7.459, 8.045, 16.518], [6.597, 3.314, 18.668], [8.061, 2.897, 13.844], [3.18, 7.406, 14.804], [6.877, 10.029, 15.236], [3.786, 0.308, 19.31], [9.075, 6.46, 16.035], [1.471, 5.701, 14.728], [8.685, 0.072, 16.872]]}, "notes_on_the_results": {"known_limit": "Where our DFT code holds a lanthanide's 4f shell in the core, it uses pslibrary's PAW files with an added f projector. That projector was set by agreement with VASP, so a repeat in VASP isn't wholly independent. "}, "run_times": ["melt and quench of 2 cells with the learned potential PET-MAD, 64 runs (163 atoms): 2,033 to 6,012 s each on 4 vCPUs (AMD EPYC, Intel Xeon).", "r²SCAN relaxation in our DFT code, 127 runs (163 atoms): 137 to 803 s each on 16 vCPUs (AMD EPYC, Intel Xeon).", "HSE06 single point in our DFT code, 4 runs (163 atoms): 498 to 912 s each on 16 vCPUs (AMD EPYC, Intel Xeon)."]}